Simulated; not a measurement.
{"formula": "LaY2Ni9", "space_group": "R-3m", "property": "phonon-limited electrical resistivity", "method": {"name": "An attempt at harmonic phonons and their coupling to each spin's electrons by linear response in PBEsol, without spin–orbit coupling", "program": "dft", "known_error": "It leaves out magnons and disorder of the spins, and in our tests it gave 0.24 to 0.79 times the measured resistivities of seven magnets that are ordered at 300 K, and Fe's current a polarisation of 21%, against 77% measured in a film (arXiv:2412.20531)."}, "notes": ["It's in PBEsol since we don't run r²SCAN's linear response on magnets."], "caution": "The crystal's structure or ground state is in some doubt; see the notes after the results.", "structure": {"cell": {"a": 4.987, "c": 24.167}, "sites": [["La", "3a", 0, 0, 0], ["Y", "6c", 0, 0, 0.1398], ["Ni", "3b", 0, 0, 0.5], ["Ni", "6c", 0, 0, 0.333], ["Ni", "18h", 0.1661, 0.8339, 0.2505]], "relaxed_in": "r²SCAN", "starting_structure": "a calculated one from the Open Quantum Materials Database"}, "values": {"resistivity_300K_microohm_cm": null}, "ground_state": {"method": "r²SCAN", "program": "dft", "energy_above_hull_meV_per_atom": 5, "magnetic_order": "ferromagnetic"}, "notes_on_the_results": {"notes": ["No value is given. PBEsol loses its moments, so the response would be of another state than the ground state's. Either state may be the real one.", "The remaining notes are on the crystal's structure and ground state.", "DFT often gives a metal weak moments that the real one lacks, so this one's may not be real."]}, "run_times": {"this_property": ["PBEsol single point, 3 runs (12 atoms): from 8 s (64 k-points, spin-polarised) to 48 s (500 k-points, spin-polarised) on 4 vCPUs (Intel Xeon), summing to 67 s.", "PBEsol relaxation (12 atoms, 256 k-points, 6 steps): 19 s on 4 vCPUs (Intel Xeon).", "Together these used 5.7 vCPU-minutes."]}}